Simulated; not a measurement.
{"formula": "Sr2FeMoO6", "space_group": "P2_1/c", "property": "band gap and magnetic moments under pressure", "method": {"name": "r²SCAN+U (U = 2.5 eV on Fe and 2.7 eV on Mo), from cells of slightly less and more volume with the shape and atoms relaxed, at 0 K", "program": "dft", "known_error": "In our tests of r²SCAN on nine mostly stiff crystals without moments, the gap's dE/d ln V was on average 1.0 eV from the measured one and its dE/dP 7 meV per GPa, though a soft crystal's error per GPa can be many times that, and those tests say nothing of a magnet's slopes."}, "notes": ["The remaining notes are on the crystal's structure and ground state.", "The gap in r²SCAN+U may be too narrow, but a U on Mo or W can also open a gap in a crystal that is really a metal.", "r²SCAN+U can choose the wrong magnetic order, or give one to a crystal that really has none."], "caution": "Some of these results are doubtful; see the notes after them.", "values": {"gap_slope_with_pressure_meV_per_GPa": -12.9, "gap_slope_with_log_volume_eV": 2.18, "least_direct_gap_slope_with_log_volume_eV": 1.51, "log_moment_slope_with_log_volume": 0.18, "hydrostatic_bulk_modulus_GPa": 169}, "structure": {"cell": {"a": 5.588, "b": 5.571, "c": 9.708, "beta": 125.25}, "sites": [["Sr", "4e", 0.25, 0.0108, 0.7507], ["Fe", "2a", 0, 0, 0], ["Mo", "2d", 0.5, 0, 0.5], ["O", "4e", 0.2212, 0.2226, 0.4786], ["O", "4e", 0.2448, 0.7311, 0.4763], ["O", "4e", 0.2951, 0.0046, 0.2512]], "relaxed_in": "r²SCAN+U (U = 2.5 eV on Fe and 2.7 eV on Mo)", "starting_structure": "a calculated one from the Alexandria database"}, "ground_state": {"method": "r²SCAN+U", "program": "dft", "energy_above_hull_meV_per_atom": 0, "band_gap_eV": 0.18, "magnetic_order": "ferrimagnetic"}, "notes_on_the_results": {"notes": ["With 1% less and more volume (steps of 0.01 in ln V), and the shape and atoms relaxed, in the same magnetic order, the pressure changes by +1.73 and −1.65 GPa, which is a bulk modulus of 169 GPa. Each 1% of volume changes a by 0.31%, b by 0.36% and c by 0.32%, and the angles too.", "The r²SCAN+U gap changes by −22 meV when squeezed and by +22 meV when stretched, so dE/d ln V is 2.18 eV and dE/dP is −12.9 meV per GPa.", "The least direct gap changes by −15 meV when squeezed and by +15 meV when stretched, so its dE/d ln V is 1.51 eV and its dE/dP is −8.9 meV per GPa.", "The integral of the spin density's size, which is 0.57 μB per atom, changes by −0.18% when squeezed and by +0.17% when stretched, so d ln m/d ln V is 0.18. The net moment doesn't change.", "Its elastic constants didn't settle whether the structure is mechanically stable, and these results are for it with its symmetry kept."]}, "run_times": {"this_property": ["r²SCAN+U relaxation in a fixed cell, 7 runs (20 atoms, 150 k-points, spin-polarised): from 40 s (7 steps) to 94 s (5 steps) on 16 vCPUs, summing to 7.5 min.", "r²SCAN+U single point with band energies, 3 runs (20 atoms, 150 k-points, bands at 166 k-points, spin-polarised): 17 to 40 s each on 16 vCPUs, summing to 75 s.", "Together these used 2.3 vCPU-hours."]}}